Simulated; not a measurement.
{"formula": "Ce2SeS", "space_group": "R-3m", "property": "relaxed structure and formation energy", "method": {"name": "r²SCAN", "program": "dft", "known_error": "On compounds other than oxides and halides in our tests, it missed measured formation enthalpies by 0.06 eV per atom and volumes by 1.6% on average. Its competing phases and elements may have used any of our builds. Put on one zero, their energies agreed within 0.13 meV per atom in nine of ten, but about one magnetic run in fifty ended in another state."}, "notes": ["A learned potential took the relaxation's first steps, and DFT finished it. No distortion of lower symmetry was looked for, except any that an order of spins or orbitals brings, so the crystal may be unstable against one.", "The hull is built from a list of measured and predicted phases of these elements, in the same method. Most of those were relaxed by a learned potential and then loosely by DFT, which in a few left the potential's cell as it was.", "The states at the Fermi level are averaged over about 0.1 eV.", "The formation energy is relative to fcc Ce, trigonal Se and orthorhombic S₈.", "r²SCAN leaves the 4f electron of trivalent Ce at the Fermi level, which can make an insulator a metal. A partly filled 4f shell has several states in r²SCAN, and a calculation can end in one that is up to 0.1 eV per atom above the lowest.", "r²SCAN can give a metal moments that are too large, or that the real one lacks, and can choose the wrong order.", "The moment on Ce is the spin alone, without the orbital moment, which opposes the spin and is usually larger."], "caution": "Some of these results are doubtful; see the notes after them.", "structure": {"cell": {"a": 4.177, "c": 20.624}, "sites": [["Ce", "6c", 0, 0, 0.2442], ["Se", "3a", 0, 0, 0], ["S", "3b", 0, 0, 0.5]], "relaxed_in": "r²SCAN", "before_relaxation": {"source": "a calculated one from the Alexandria database", "space_group": "R-3m", "cell": {"a": 4.098, "c": 20.228}, "sites": [["Ce", "6c", 0, 0, 0.2445], ["Se", "3a", 0, 0, 0], ["S", "3b", 0, 0, 0.5]]}}, "values": {"formation_energy_eV_per_atom": -2.251, "energy_above_hull_meV_per_atom": 0, "cohesive_energy_eV_per_atom": 5.61, "band_gap_eV": 0.0, "states_at_fermi_level_per_eV_per_atom": 0.78, "unenhanced_sommerfeld_coefficient_mJ_per_K2_per_mol_of_atoms": 1.85, "density_g_per_cm3": 6.25, "volume_Å3_per_atom": 25.97, "magnetic_order": "antiferromagnetic", "kind_of_order_is_decided_in_this_method": true, "net_moment_μB_per_formula_unit": 0.0, "dimensions_of_bonding": 3, "is_polar": false, "nearest_neighbours_Å": {"Ce–S": 2.89, "Ce–Se": 3.03}, "neighbours": {"Ce": "3 S at 2.89 Å and 3 Se at 3.03 Å [CeS₃Se₃ octahedron]", "Se": "6 Ce at 3.03 Å", "S": "6 Ce at 2.89 Å"}, "lowest_mixture_of_other_formulas": [{"formula": "Ce3Se2S", "space_group": "C2/m", "share_of_atoms": 0.75, "formation_energy_eV_per_atom": -2.214, "structure_is_from": "Alexandria"}, {"formula": "CeS", "space_group": "Fm-3m", "share_of_atoms": 0.25, "formation_energy_eV_per_atom": -2.349, "structure_is_from": "the Materials Project"}], "energy_above_that_mixture_meV_per_atom": -3}, "notes_on_the_results": {"notes": ["Through its 3 Se and 3 S, Ce shares edges with 12 Ce, and corners with 6 Ce (Ce–S/Se–Ce 180°).", "Learned potentials relaxed some other structures of this formula and put them higher, and DFT didn't calculate them, so one may still be lower. The nearest is in space group P4/mmm, and is estimated to lie about 30 meV per atom higher.", "The relaxed crystal is itself among the listed phases, one from Alexandria."]}, "run_times": {"relaxation_and_ground_state": ["The learned potential PET-MAD, first guess at the structure, which DFT may not use (4 atoms): 13 s on 4 vCPUs (AMD EPYC).", "r²SCAN single point, 11 runs (spin-polarised): from 24 s (4 atoms, 108 k-points) to 1.9 min (4 atoms, 196 k-points, light settings) on 4 vCPUs (Intel Xeon), summing to 12 min.", "r²SCAN single point, 5 runs (8 atoms, spin-polarised): from 55 s (250 k-points, light settings) to 4.4 min (420 k-points) on 16 vCPUs (Intel Xeon), summing to 14 min.", "r²SCAN relaxation, 5 runs (spin-polarised): from 69 s (4 atoms, 500 k-points, 6 steps) to 8.3 min (4 atoms, 405 k-points, 8 steps) on 16 vCPUs (Intel Xeon), summing to 19 min.", "r²SCAN relaxation (4 atoms, 392 k-points, spin-polarised, 4 steps): 3.9 min on 4 vCPUs (Intel Xeon).", "r²SCAN relaxation (4 atoms, 2,048 k-points, spin-polarised, 5 steps): 15 min on 32 vCPUs (Intel Xeon).", "r²SCAN single point (4 atoms, 500 k-points, light settings): 9 s on 4 vCPUs (Intel Xeon).", "r²SCAN relaxation, with its SCF unconverged, 3 runs (spin-polarised): from 50 s (4 atoms, 405 k-points) to 4.0 min (4 atoms, 2,048 k-points) on 16 vCPUs (Intel Xeon), summing to 6.1 min.", "r²SCAN single point with band energies (8 atoms, 420 k-points, bands at 299 k-points, spin-polarised): 3.7 min on 16 vCPUs (Intel Xeon).", "Together these used 20 vCPU-hours."]}}